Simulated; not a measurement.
{"formula": "YCuPb", "space_group": "P6_3mc", "property": "Seebeck coefficient against doping and temperature", "of": {"carriers": "holes"}, "method": {"name": "Boltzmann equation at a constant relaxation time, on HSE06's bands with spin–orbit coupling, as our own script fitted them to its levels and r²SCAN's", "program": "The DFT code and BoltzTraP2 26.3.1", "known_error": "In our tests on five undoped semimetals at 300 K, it had the wrong sign in two, and missed the measured coefficients by 8 to 79 μV/K, while it gave another, Fe₂VAl, a false gap of about 1 eV. In later tests with the DFT code on ScAs and WSi₂, whose bands overlap by over 1 eV, it had the right signs, and missed their small coefficients by up to 7 μV/K. Our only test on a doped crystal whose bands overlap by over 0.1 eV in r²SCAN was Cu₃SbSe₄, which is really a semiconductor, and there it missed measured coefficients by up to 370 μV/K."}, "notes": ["Each mass is that of one parabolic band with as many holes and the same conductivity or Seebeck coefficient. Those are of the holes alone, and count the undoped crystal's own among them.", "The values without an axis are for grains of all orientations side by side.", "While one sign of carrier conducts, the coefficient depends on how the relaxation time changes with energy, and not on its length. The second set of values has scattering in proportion to the density of states, which in doped crystals missed measurements by more, nearly always falling short, and sometimes had the wrong sign. Among undoped semimetals it had the measured sign in CoSi, NbP, NbAs, TaAs and ScAs, but on r²SCAN's bands not in Fe₂VAl.", "Doping only moves the Fermi level in the static crystal's bands, which is crude at 10²¹ per cm³. Phonon drag and polarons are left out, and whether the crystal can be so doped or so heated isn't calculated.", "The remaining notes are on the crystal's structure and ground state.", "A real form can lie above another if it is made at high pressure or temperature. DFT can also misrank two forms, as r²SCAN puts rutile above anatase, and hcp Co above bcc."], "caution": "Some of these results are doubtful; see the notes after them.", "structure": {"cell": {"a": 4.579, "c": 7.4}, "sites": [["Y", "2a", 0, 0, 0], ["Cu", "2b", "1/3", "2/3", 0.1717], ["Pb", "2b", "1/3", "2/3", 0.7702]], "relaxed_in": "r²SCAN", "starting_structure": "a calculated one from the Materials Project"}, "values": {"net_doping_per_cm3": [1e+18, 1e+19, 1e+20, 1e+21], "seebeck_coefficient_microvolt_per_K": {"300 K": [-15, -15, -15, 8], "600 K": [-27, -27, -26, 14], "900 K": [-34, -34, -32, 16]}, "seebeck_coefficient_with_scattering_by_density_of_states_microvolt_per_K": {"300 K": [2, 2, 2, -16], "600 K": [9, 9, 10, -15], "900 K": [14, 14, 14, -12]}, "seebeck_coefficient_by_axis_microvolt_per_K": {"a": {"300 K": [-15, -15, -15, 4], "600 K": [-27, -27, -26, 6], "900 K": [-34, -34, -33, 5]}, "c": {"300 K": [-15, -15, -14, 22], "600 K": [-27, -26, -23, 40], "900 K": [-32, -31, -26, 50]}}, "conductivity_over_relaxation_time_1e18_per_ohm_m_s": {"300 K": [76, 75, 72, 62], "600 K": [76, 75, 73, 63], "900 K": [77, 76, 74, 66]}, "conductivity_over_relaxation_time_by_axis_1e18_per_ohm_m_s": {"a": {"300 K": [95, 95, 91, 72], "600 K": [95, 95, 91, 73], "900 K": [95, 95, 92, 76]}, "c": {"300 K": [36, 36, 35, 42], "600 K": [37, 37, 36, 43], "900 K": [39, 39, 38, 45]}}, "undoped_seebeck_coefficient_microvolt_per_K": {"300 K": -15, "600 K": -27, "900 K": -34}, "undoped_seebeck_coefficient_with_scattering_by_density_of_states_microvolt_per_K": {"300 K": 2, "600 K": 9, "900 K": 14}, "undoped_seebeck_coefficient_by_axis_microvolt_per_K": {"a": {"300 K": -15, "600 K": -27, "900 K": -34}, "c": {"300 K": -15, "600 K": -27, "900 K": -32}}, "undoped_conductivity_over_relaxation_time_1e18_per_ohm_m_s": {"300 K": 76, "600 K": 76, "900 K": 77}, "undoped_conductivity_over_relaxation_time_by_axis_1e18_per_ohm_m_s": {"a": {"300 K": 96, "600 K": 95, "900 K": 95}, "c": {"300 K": 36, "600 K": 37, "900 K": 39}}, "undoped_carriers_of_each_sign_per_cm3": {"300 K": 4e+20, "600 K": 4.2e+20, "900 K": 4.6e+20}, "fermi_level_below_the_valence_band_top_eV": {"300 K": [0.92, 0.92, 0.94, 1.22], "600 K": [0.92, 0.93, 0.95, 1.21], "900 K": [0.94, 0.94, 0.96, 1.2]}, "conductivity_mass_in_electron_masses": {"300 K": [0.27, 0.27, 0.28, 0.45], "600 K": [0.28, 0.28, 0.29, 0.46], "900 K": [0.3, 0.3, 0.31, 0.47]}, "seebeck_mass_in_electron_masses": {"300 K": [0.23, 0.23, 0.23, 0.27], "600 K": [0.23, 0.23, 0.23, 0.33], "900 K": [0.24, 0.24, 0.24, 0.38]}, "highest_power_factor_over_relaxation_time_1e10_W_per_m_K2_s": {"300 K": 0.37, "600 K": 1.2, "900 K": 1.6}, "doping_at_that_power_factor_per_cm3": {"300 K": 1e+21, "600 K": 1e+21, "900 K": 1e+21}, "seebeck_coefficient_at_that_power_factor_microvolt_per_K": {"300 K": 8, "600 K": 14, "900 K": 16}, "overlap_of_these_bands_eV": 1.12}, "ground_state": {"method": "r²SCAN", "program": "dft", "energy_above_hull_meV_per_atom": 21, "magnetic_order": "none"}, "notes_on_the_results": {"notes": ["The bands are r²SCAN's, corrected by a fit to HSE06's own levels at 50 k-points. Near the edges the fit misses a point that is left out of it by about 8 meV, on average.", "The bands have an overlap of 1.12 eV, against an overlap of 0.90 eV in r²SCAN with spin–orbit coupling. A narrow gap or an overlap can change much with the method, and these results with it.", "Within 0.3 eV of their top, the valence bands have maxima at a point near k = (0, 0, 0.17) (2 valleys). Here k is in the reciprocal axes of the conventional cell. Valleys with a barrier of under 15 meV between them count as one.", "BoltzTraP2 interpolated the bands from 671 k-points that symmetry leaves distinct, and misses further points in and around the overlap by about 3 meV.", "If the real crystal has a gap, even HSE06 may leave it too narrow or closed, since the structure was relaxed without one, which can move the bonds that set it.", "The undoped crystal's own electrons and holes change the coefficient by 10 μV/K or more up to 10²⁰ per cm³ at 300 K, up to 10²⁰ at 600 K and up to 10²¹ at 900 K, and the second set's often at heavier doping and lower temperature too. Those values, of which some even have their sign reversed, hang on the overlap, and on giving electrons and holes the same relaxation time.", "The undoped values hang on the overlap, and the coefficient above all on the assumption that electrons and holes have the same relaxation time. At 300, 600 and 900 K the two sets disagree even in its sign, so the bands alone don't settle it.", "The highest power factor is sought among the dopings of 10¹⁷ to 10²¹ per cm³ that give the coefficient the carriers' own sign, and leave the Fermi level within 0.5 eV of the overlap. At 300, 600 and 900 K it is still rising at one of those limits. At 300, 600 and 900 K its coefficient is under 100 μV/K in size, so the carriers' own conduction of heat would leave a poor thermoelectric.", "The remaining notes are on the crystal's structure and ground state.", "The crystal lies 21 meV per atom above another structure of this formula, one built by analogy with a form of YAuPb, in space group F-43m."]}, "run_times": {"this_property": ["r²SCAN+SOC single point with band energies, 11 runs (6 atoms, 486 k-points): from 8 s (bands at 30 k-points) to 33 s (bands at 121 k-points) on 16 vCPUs, summing to 3.4 min.", "Gaussian-process model of a hybrid's correction to the bands, 4 runs: 2 to 3 s each on 4 vCPUs (AMD EPYC), summing to 10 s.", "HSE06+SOC single point with band energies, 3 runs (6 atoms, 48 k-points, light settings): from 69 s (bands at 12 k-points) to 3.8 min (bands at 18 k-points) on 16 vCPUs, summing to 8.4 min.", "BoltzTraP2, band interpolation and Boltzmann transport (6 atoms, 22 bands, 671 irreducible k-points): 56 s on 4 vCPUs (AMD EPYC).", "BoltzTraP2, band interpolation and search for valleys (6 atoms, 22 bands, 671 irreducible k-points): 36 s on 4 vCPUs (AMD EPYC).", "Together these used 3.2 vCPU-hours."]}}